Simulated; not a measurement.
{"formula": "Zn4In2O7", "space_group": "P6_3/mmc", "property": "refractive index and optical absorption", "method": {"name": "r²SCAN by independent particles, moved to HSE06's gap, without excitons, local fields, phonons or spin–orbit coupling", "program": "dft", "known_error": "In our tests on 54 crystals with direct gaps over 1.2 eV, it missed the refractive index measured below the gap by 3% on average, while Abbe numbers were about a quarter too high, and absorption near the edge was often only half the measured."}, "notes": ["The onsets share the error of HSE06's gap. In our tests on 31 oxides and halides of Zn, Cd, Ga, In, Ge, Sn or Sb, HSE06's gap was nearly always narrower than the measured one, by 0.55 eV on average.", "The remaining notes are on the crystal's structure and ground state.", "The gap of an oxide of Zn, Cd, In or tetravalent Sn in r²SCAN is often half the real one."], "caution": "Some of these results are doubtful; see the notes after them.", "values": {"refractive_index_at_long_wavelengths": 1.98, "electronic_permittivity": 3.92, "refractive_index_at_589_nm": 2.11, "refractive_index_at_589_nm_by_polarisation": {"across c": 2.12, "along c": 2.09}, "birefringence_at_long_wavelengths": 0.021, "birefringence_at_589_nm": 0.027, "abbe_number": null, "onset_of_direct_absorption_at_1_per_μm_eV": 2.33, "onset_above_band_gap_eV": 0.06, "onset_of_direct_absorption_at_10_per_μm_eV": 3.54, "direct_absorption_at_589_nm_per_μm": 0, "efficiency_of_an_ideal_solar_cell_0.5_μm_thick_by_direct_absorption_percent": 15.5}, "structure": {"cell": {"a": 3.388, "c": 33.008}, "sites": [["Zn", "4e", 0, 0, 0.1665], ["Zn", "4f", "1/3", "2/3", 0.0906], ["In", "2a", 0, 0, 0], ["In", "2c", "1/3", "2/3", 0.25], ["O", "2b", 0, 0, 0.25], ["O", "4e", 0, 0, 0.1071], ["O", "4f", "1/3", "2/3", 0.0314], ["O", "4f", "1/3", "2/3", 0.1836]], "relaxed_in": "r²SCAN", "starting_structure": "a calculated one from the Alexandria database"}, "ground_state": {"method": "r²SCAN", "program": "dft", "energy_above_hull_meV_per_atom": 79, "magnetic_order": "none"}, "notes_on_the_results": {"notes": ["Every transition is moved up by 1.14 eV, which makes the least direct gap 2.27 eV, as in HSE06. That is also its band gap.", "The transition across r²SCAN's least direct gap, at Γ, is allowed: its Kane energy 2|p|²/m is 2.18 eV, as a mean over polarisations (3.3 across c and 0.00 along c). That is summed over the 8 transitions within about 0.03 eV of the lowest.", "Some polarisation reaches 1 per μm at 2.32 eV, and at 2.46 eV all of them do, a spread of 0.14 eV. By axis, it is first reached at 2.32 eV across c and 2.46 eV along c.", "Up to 9 eV, the mean ε₂, smoothed, has a peak of 2.9 at 8.4 eV.", "The mean index rises by 0.1549 from 656 to 486 nm, for an Abbe number of 7.2, which doesn't count, since the crystal absorbs at or near those wavelengths.", "Sunlight (AM1.5G) offers 9.4 mA/cm² above the band gap of 2.27 eV, of which a film 500 nm thick on a mirror, with no reflection at its front, absorbs 8.5. With only the radiative loss of a perfect absorber with that gap, a film's efficiency would be 15.5%. That is as uncertain as the absorption near the edge.", "The shift exceeds the gap that it corrects, so the strength of the absorption near the edge is uncertain."]}, "run_times": {"this_property": ["HSE06 single point with band energies (26 atoms, 64 k-points, bands at 2 k-points): 39 s on 16 vCPUs (AMD EPYC).", "r²SCAN single point with independent-particle optics, 2 runs (26 atoms, 64 k-points): 35 s (1 k-point for the optics, 33 empty bands) and 7.1 min (73 empty bands) on 4 vCPUs (AMD EPYC).", "Together these used 41 vCPU-minutes."]}}